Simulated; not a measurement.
{"formula": "Ti4NbRh3", "space_group": "P4/mmm", "property": "Bader charges", "method": {"name": "r²SCAN, with Bader's analysis of the density", "program": "our DFT code", "known_error": "In our tests on over 100 crystals, our DFT code's and VASP's mean charges of an element differed by 0.01 e in the median, and by about 0.3 e at most, in perchlorates, where our DFT code's match a calculation with all the electrons."}, "notes": ["Sites are numbered by element in the order of the structure's list, and are given only where an element's atoms differ by 0.05 e or more.", "A Bader charge is not an oxidation state: in a salt it's usually smaller, and in an alloy it also counts how the atoms share the space.", "Our own script averages the atoms' charges, and gives any maximum of the density on a bond between two like atoms of a non-metal or metalloid to those atoms.", "Electrons between the atoms, as in an electride, count as an atom's unless the density has a maximum there."], "structure": {"cell": {"a": 3.135, "c": 12.49}, "sites": [["Ti", "2g", 0, 0, 0.1331], ["Ti", "2g", 0, 0, 0.3784], ["Nb", "1c", 0.5, 0.5, 0], ["Rh", "1d", 0.5, 0.5, 0.5], ["Rh", "2h", 0.5, 0.5, 0.2619]], "relaxed_in": "r²SCAN", "starting_structure": "a calculated one from the Alexandria database"}, "values": {"mean_charges_e": {"Ti": 1.28, "Nb": -0.64, "Rh": -1.49}, "charges_of_unlike_sites_e": {"Ti1": 1.08, "Ti2": 1.48, "Rh1": -1.45, "Rh2": -1.51}, "mean_basin_volumes_Å3": {"Ti": 10.2, "Nb": 20.4, "Rh": 20.5}}, "ground_state": {"method": "r²SCAN", "program": "our DFT code", "energy_above_hull_meV_per_atom": 48, "magnetic_order": "none"}, "run_times": {"this_property": ["Our DFT code, r²SCAN single point with Bader charges (8 atoms, 726 k-points): 19 s on 4 vCPUs (AMD EPYC)."]}}